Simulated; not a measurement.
{"formula": "Ti3Mn2Al", "space_group": "P4/mmm", "property": "relaxed structure and formation energy", "method": {"name": "r²SCAN", "program": "dft", "known_error": "On alloys and other crystals with few anions or none in our tests, it missed measured formation enthalpies by 0.05 eV per atom and volumes by 1.5% on average. Its competing phases and elements may have used one too. Put on one zero, their energies agreed within 0.13 meV per atom in nine of ten, but about one magnetic run in fifty ended in another state."}, "notes": ["A learned potential took the relaxation's first steps, and DFT finished it. No distortion of lower symmetry was looked for, except any that an order of spins or orbitals brings, so the crystal may be unstable against one.", "The hull is built from a list of measured and predicted phases of these elements, in the same method. Most of those were relaxed by a learned potential and then loosely by DFT, which in a few left the potential's cell as it was.", "In our tests the cohesive energies of 22 transition metals missed by 0.4 eV per atom on average, and a compound carries its elements' errors in proportion.", "The states at the Fermi level are averaged over about 0.1 eV.", "A label such as Ti1 counts that element's sites, in the structure's order.", "The formation energy is relative to ω-Ti (lower in r²SCAN than its usual form), antiferromagnetic δ-Mn (lower in r²SCAN than its usual form) and fcc Al.", "Our list of phases has no other structure of this formula, so none was compared."], "structure": {"cell": {"a": 3.039, "c": 9.152}, "sites": [["Ti", "1a", 0, 0, 0], ["Ti", "2g", 0, 0, 0.308], ["Mn", "2h", 0.5, 0.5, 0.1681], ["Al", "1d", 0.5, 0.5, 0.5]], "relaxed_in": "r²SCAN", "before_relaxation": {"source": "a calculated one from the Open Quantum Materials Database", "space_group": "P4/mmm", "cell": {"a": 3.036, "c": 9.146}, "sites": [["Ti", "1a", 0, 0, 0], ["Ti", "2g", 0, 0, 0.3088], ["Mn", "2h", 0.5, 0.5, 0.1671], ["Al", "1d", 0.5, 0.5, 0.5]]}}, "values": {"formation_energy_eV_per_atom": -0.249, "energy_above_hull_meV_per_atom": 38, "cohesive_energy_eV_per_atom": 4.27, "band_gap_eV": 0.0, "states_at_fermi_level_per_eV_per_atom": 0.43, "unenhanced_sommerfeld_coefficient_mJ_per_K2_per_mol_of_atoms": 1.01, "density_g_per_cm3": 5.51, "volume_Å3_per_atom": 14.08, "magnetic_order": "none", "dimensions_of_bonding": 3, "is_polar": false, "nearest_neighbours_Å": {"Ti–Mn": 2.5, "Ti–Al": 2.78}, "neighbours": {"Ti1": "8 Mn at 2.64 Å and 6 Ti (2 at 2.82 and 4 at 3.04 Å)", "Ti2": "4 Mn at 2.50 Å, 4 Al at 2.78 Å and 5 Ti (1 at 2.82 and 4 at 3.04 Å)", "Mn": "8 Ti (4 at 2.50 and 4 at 2.64 Å), 1 Al at 3.04 Å and 5 Mn (4 at 3.04 and 1 at 3.08 Å)", "Al": "8 Ti at 2.78 Å, 2 Mn at 3.04 Å and 4 Al at 3.04 Å"}, "lowest_mixture_of_other_formulas": [{"formula": "Ti2MnAl", "space_group": "F-43m", "share_of_atoms": 0.667, "formation_energy_eV_per_atom": -0.368, "structure_is_from": "the Materials Project"}, {"formula": "TiMn", "space_group": "Pm-3m", "share_of_atoms": 0.333, "formation_energy_eV_per_atom": -0.124, "structure_is_by_analogy": true}], "energy_above_that_mixture_meV_per_atom": 38}, "notes_on_the_results": {"notes": ["The relaxed crystal is itself among the listed phases, one from OQMD.", "No lower state came from starting with parallel or opposed spins. The first, coarse run had moments, which died in the relaxation."]}, "run_times": {"relaxation_and_ground_state": ["The learned potential PET-OMat, first guess at the structure, which DFT may not use (6 atoms): 10 s on 4 vCPUs (AMD EPYC).", "r²SCAN single point, 17 runs: from 7 s (6 atoms, 588 k-points, light settings) to 38 s (12 atoms, 324 k-points, spin-polarised, light settings) on 4 vCPUs (AMD EPYC), summing to 5.3 min.", "r²SCAN single point, 2 runs (12 atoms, 400 k-points, spin-polarised, light settings): 10 to 12 s each on 16 vCPUs (AMD EPYC).", "r²SCAN relaxation, 4 runs (6 atoms, spin-polarised): from 15 s (392 k-points, 10 steps) to 21 s (432 k-points, 6 steps) on 16 vCPUs, summing to 72 s.", "r²SCAN single point, 5 runs (spin-polarised, light settings): from 22 s (6 atoms, 432 k-points) to 2.6 min (12 atoms, 243 k-points) on 4 vCPUs (AMD EPYC), summing to 4.4 min.", "r²SCAN single point with band energies (6 atoms, 486 k-points, bands at 234 k-points): 18 s on 4 vCPUs (AMD EPYC).", "Together these used 66 vCPU-minutes."]}}